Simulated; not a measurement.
{"formula": "Sr3Al11", "space_group": "Immm", "property": "optical response and colour of a metal", "method": {"name": "r²SCAN", "program": "dft", "known_error": "In our tests on 21 metals, its reflectance near 633 nm missed the measured one by 4 percentage points in the median, but by 19 to 28 in copper, TiN and AuAl₂, and in an earlier test by 38 in VN."}, "notes": ["The spectrum is that of independent particles, without local fields or spin–orbit coupling. The free electrons' damping isn't calculated, but taken as 0.1 eV. The transitions between bands are smeared by 0.1 eV, and their lifetimes, which would smooth peaks and dips, are left out.", "A reflectance is a flat surface's at normal incidence, and the colour is that of its mirror reflection in daylight. They and ε are means over polarisations. The film is free-standing and has that mean ε, and the sunlight is AM1.5G. The sphere is far smaller than the wavelength, and a value for a range is a mean over photon energy. The dip is the lowest clear local minimum from 390 to 750 nm, and its place is only rough.", "The lowest plasmon is taken as the first energy at which ε₁ rises through zero with an ε₂ under 2, or under 5 if that zero is sharp. The strongest peak of energy loss can lie far higher. Over 8 eV ε₁ often grazes zero, so the plasmon can be many eV wide, and another zero could have counted. Its energy hasn't been tested against measurement."], "structure": {"cell": {"a": 4.488, "b": 10.275, "c": 13.217}, "sites": [["Sr", "2a", 0, 0, 0], ["Sr", "4i", 0, 0, 0.3108], ["Al", "2d", 0.5, 0, 0.5], ["Al", "4h", 0, 0.2093, 0.5], ["Al", "8l", 0, 0.2757, 0.1397], ["Al", "8l", 0, 0.3676, 0.3385]], "relaxed_in": "r²SCAN", "starting_structure": "a calculated one from the Open Quantum Materials Database"}, "values": {"unscreened_plasma_energy_of_free_electrons_eV": 4.43, "least_unscreened_plasma_energy_over_polarisations_eV": 3.75, "polarisation_of_plasmon_and_onset": "along c", "lowest_plasmon_eV": 13.05, "interband_onset_eV": null, "reflectance_percent": {"450 nm": 66, "550 nm": 63, "633 nm": 62, "650 nm": 61}, "permittivity_at_633_nm": {"ε1": -4.0, "ε2": 28}, "dip_in_reflectance": {"wavelength_nm": 670, "reflectance_percent": 61}, "interband_ε2": {"0.5 eV": 80, "0.75 eV": 57, "1 eV": 36, "1.25 eV": 32, "1.5 eV": 28, "2 eV": 28, "3 eV": 17, "5 eV": 3.3}, "plasmonic_quality_−ε1/ε2_at_633_nm": 0.14, "colour_CIELAB": {"L*": 84, "a*": 0, "b*": -2, "C*": 2}, "sunlight_absorbed_by_an_opaque_piece_percent": 33, "daylight_through_a_10_nm_film_percent": 15, "width_of_hyperbolic_range_eV": 0.0, "absorption_of_a_small_sphere_in_water_um2_per_um3": {"400 to 700 nm": 11, "700 to 1350 nm": 4.5}, "mean_interband_ε2_from_800_to_2500_nm": 44}, "ground_state": {"method": "r²SCAN", "program": "dft", "energy_above_hull_meV_per_atom": 66, "magnetic_order": "none"}, "notes_on_the_results": {"notes": ["The free electrons' plasma energy is 4.43 eV (4.4 along a, 3.8 along b and 5.1 along c). The plasmon is given for light polarised along c, where the crystal conducts best. With the transitions between bands, the lowest plasmon lies at 13.05 eV, where that polarisation's ε₁ rises through zero and ε₂, with the free electrons' part, is 0.14.", "For light polarised along c, the ε₂ of the transitions between bands is already over 1 at 0.3 eV, the lowest energy that is looked at, so no onset is given. A clear window, in which it stays under 1 just above the plasmon, is looked for only where the plasmon lies under 5 eV.", "At 633 nm, depending on the polarisation, it reflects 62% along a, 60% along b and 63% along c, a contrast of 3 points.", "The absorption of a small sphere of it in water has no strong, clear peak between 0.5 and 5 eV, but rises to 100 μm² per μm³ by 5 eV. The sphere's plasmon needs ε₁ near −3.5 and a small ε₂.", "From 1.48 eV to 1.63 eV, ε₁ is negative for one polarisation and positive for another. But to count as hyperbolic it has to be larger in size than ε₂ in both, and no such range is 0.05 eV wide. Within that stretch it comes nearest at 1.56 eV, where ε is 0.89 + 29i along a, −7.7 + 30i along b and −5.3 + 28i along c."]}, "run_times": {"this_property": ["r²SCAN single point with independent-particle optics (14 atoms, 288 k-points, 144-point k-mesh for the optics, 135 bands, k·p interpolation between the k-points): 50 s on 16 vCPUs (AMD EPYC)."]}}